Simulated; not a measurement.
{"formula": "BaLa2P", "space_group": "R-3m", "property": "relaxed structure and formation energy", "method": {"name": "r²SCAN+rVV10", "program": "dft"}, "notes": ["A learned potential took the relaxation's first steps, and DFT finished it. No distortion of lower symmetry was looked for, except any that an order of spins or orbitals brings, so the crystal may be unstable against one.", "The hull is built from a list of measured and predicted phases of these elements, in the same method. Most of those were relaxed by a learned potential and then loosely by DFT, which in a few left the potential's cell as it was.", "The states at the Fermi level are averaged over about 0.1 eV.", "Our list of phases has no other structure of this formula, so none was compared.", "r²SCAN+rVV10 can give a metal moments that are too large, or that the real one lacks, and can choose the wrong order."], "values": {"formation_energy_eV_per_atom": -0.814, "energy_above_hull_meV_per_atom": 101, "cohesive_energy_eV_per_atom": 4.37, "band_gap_eV": 0.0, "states_at_fermi_level_per_eV_per_atom": 0.51, "unenhanced_sommerfeld_coefficient_mJ_per_K2_per_mol_of_atoms": 1.21, "density_g_per_cm3": 4.61, "volume_Å3_per_atom": 40.19, "magnetic_order": "ferromagnetic", "kind_of_order_is_decided_in_this_method": true, "net_moment_μB_per_formula_unit": 1.01, "dimensions_of_bonding": 3, "is_polar": false, "nearest_neighbours_Å": {"La–P": 2.93, "Ba–Ba": 4.17}, "neighbours": {"Ba": "6 Ba at 4.17 Å and 6 La at 4.39 Å [cuboctahedron]", "La": "3 P at 2.93 Å, 9 La (3 at 4.11 and 6 at 4.17 Å) and 3 Ba at 4.39 Å", "P": "6 La at 2.93 Å [PLa₆ octahedron]"}, "lowest_mixture_of_other_formulas": [{"formula": "La6P5", "space_group": "C2/m", "share_of_atoms": 0.55, "formation_energy_eV_per_atom": -1.663, "structure_is_from": "Alexandria"}, {"formula": "Ba", "share_of_atoms": 0.25}, {"formula": "La", "share_of_atoms": 0.2}], "energy_above_that_mixture_meV_per_atom": 101}, "structure": {"cell": {"a": 4.168, "c": 32.055}, "sites": [["Ba", "3a", 0, 0, 0], ["La", "6c", 0, 0, 0.2187], ["P", "3b", 0, 0, 0.5]], "relaxed_in": "r²SCAN+rVV10", "before_relaxation": {"source": "a calculated one from the Alexandria database", "space_group": "R-3m", "cell": {"a": 4.174, "c": 32.112}, "sites": [["Ba", "3a", 0, 0, 0], ["La", "6c", 0, 0, 0.2176], ["P", "3b", 0, 0, 0.5]]}}, "notes_on_the_results": {"notes": ["Through its 3 P, La shares edges with 3 La, and corners with 9 La (La–P–La 91 to 180°). That count leaves out Ba.", "The formation energy is relative to bcc Ba, double hcp La and black P (measured enthalpies usually start from red P or else from white P, which lies higher)."], "on_the_method": {"known_error": "On compounds with a large volume per atom in our tests, it missed measured formation enthalpies by 0.06 eV per atom and volumes by 1.7% on average. Its competing phases and elements may have used any of our builds. Put on one zero, their energies agreed within 0.13 meV per atom in nine of ten, but about one magnetic run in fifty ended in another state."}}, "run_times": {"relaxation_and_ground_state": ["The learned potential PET-MAD, first guess at the structure, which DFT may not use (4 atoms): 11 s on 4 vCPUs (AMD EPYC).", "r²SCAN+rVV10 single point, 4 runs: from 14 s (4 atoms, 64 k-points, spin-polarised) to 29 s (4 atoms, 392 k-points, light settings) on 4 vCPUs (Intel Xeon), summing to 94 s.", "r²SCAN+rVV10 single point, 5 runs (spin-polarised, light settings): from 12 s (8 atoms, 196 k-points) to 3.1 min (16 atoms, 400 k-points) on 16 vCPUs (Intel Xeon), summing to 4.4 min.", "r²SCAN+rVV10 relaxation, 8 runs (spin-polarised): from 15 s (4 atoms, 338 k-points, 6 steps) to 88 s (8 atoms, 1,024 k-points, 4 steps) on 16 vCPUs (Intel Xeon), summing to 6.5 min.", "r²SCAN+rVV10 single point with band energies (4 atoms, 2,048 k-points, bands at 140 k-points, spin-polarised): 26 s on 16 vCPUs (Intel Xeon).", "Together these used 3.1 vCPU-hours."]}}